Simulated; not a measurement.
{"formula": "LaCoPdGe2", "space_group": "I-4m2", "property": "orbital make-up of the electronic states", "method": {"name": "r²SCAN, with Löwdin's projections of the states", "program": "our DFT code", "known_error": "In our tests on 61 crystals, our DFT code and VASP agreed within 0.05 eV on a centre and 1 point on a share nine times in ten, but another choice of orbitals often changes a share by 10 to 60% of itself, and typically moves a centre by 0.1 eV, or by 0.3 for an early metal's d and 0.7 for a metal's p."}, "notes": ["Our DFT code projects the states on free atoms' orbitals, made orthogonal by Löwdin's method, and our own script averages over energy, so counts and shares are approximate.", "A shell's centre is the mean energy of the middle 80% of its filled states, over all its element's atoms, and its marks are the means around their 10% and 90% points. Its count includes its share of the bonds, so a formally empty shell has one too.", "Energies are from the Fermi level, and states are counted down to −12 eV, or −17 for La 5d, Ge 4s and Ge 4p. A shell may have gaps between its marks, so its centre is a mean and needn't be a level. Weight in a distant band can pull a mark far out, and the centre too.", "Densities of states are of both spins, and are converged to about 5%, except beside narrow peaks and in dips. Those at the Fermi level are averaged over about 0.1 eV, so beside a steep edge they take in its tail.", "The rest of the states lies in shells that aren't named, such as most elements' outer s, or in no orbital, as between the atoms. Most metals' empty p shells aren't projected on, so their neighbours' counts and shares take in part of that weight.", "The d shell of La is wide enough to take in part of the neighbours' states, so its weight in the filled states and at the Fermi level can be too high.", "The f shell of La is empty in the free atom, so its count is mixed in from other states, and its weight in the filled states and at the Fermi level depends much on the projection.", "The remaining notes are on the crystal's structure and ground state.", "r²SCAN can give a metal moments that are too large, or that the real one lacks, and can choose the wrong order."], "structure": {"cell": {"a": 4.263, "c": 10.25}, "sites": [["La", "2a", 0, 0, 0], ["Co", "2c", 0, 0.5, 0.25], ["Pd", "2d", 0, 0.5, 0.75], ["Ge", "4e", 0, 0, 0.3722]], "relaxed_in": "r²SCAN", "starting_structure": "a calculated one from the Alexandria database"}, "values": {"filled_shells": {"La 5d": {"electrons_per_atom": 2.2, "centre_eV": -2.49, "lower_mark_eV": -8.0, "upper_mark_eV": -0.3}, "La 4f": {"electrons_per_atom": 0.2, "centre_eV": -1.93, "lower_mark_eV": -5.5, "upper_mark_eV": -0.3}, "Co 3d": {"electrons_per_atom": 7.8, "centre_eV": -2.23, "lower_mark_eV": -3.8, "upper_mark_eV": -0.8}, "Pd 4d": {"electrons_per_atom": 9.2, "centre_eV": -3.7, "lower_mark_eV": -5.1, "upper_mark_eV": -1.8}, "Ge 4s": {"electrons_per_atom": 1.4, "centre_eV": -8.99, "lower_mark_eV": -10.3, "upper_mark_eV": -4.1}, "Ge 4p": {"electrons_per_atom": 3.0, "centre_eV": -3.14, "lower_mark_eV": -6.0, "upper_mark_eV": -0.8}}, "states_at_the_fermi_level_per_eV_per_atom": 0.39, "mean_states_per_eV_per_atom_in_ranges_from_the_fermi_level": {"−1.5 to 0 eV": 0.76, "−0.3 to 0 eV": 0.52, "0 to 0.3 eV": 0.39, "0 to 1.5 eV": 0.45}, "shares_at_the_fermi_level_percent": {"La 5d": 28, "Co 3d": 26, "Ge 4p": 23, "Pd 4d": 9, "La 4f": 3, "Ge 4s": 3, "the rest": 7}, "states_at_the_fermi_level_per_eV_per_atom_of_its_element": {"La 5d": 0.54, "La 4f": 0.065, "Co 3d": 0.52, "Pd 4d": 0.18, "Ge 4s": 0.031, "Ge 4p": 0.23}}, "ground_state": {"method": "r²SCAN", "program": "our DFT code", "energy_above_hull_meV_per_atom": 0, "magnetic_order": "antiferromagnetic"}, "notes_on_the_results": {"notes": ["Within 1.5 eV of the Fermi level the density of states, per eV and atom and averaged over about 0.1 eV, is highest (1.10) at −1.15 eV. It stays above half of that from −2.33 to −0.18 eV, which reaches beyond those 1.5 eV. Within 1.5 eV of the Fermi level it is lowest (0.38) at +0.30 eV."]}, "run_times": {"this_property": ["Our DFT code, r²SCAN single point with density of states (10 atoms, 294 k-points, 1,859-point k-mesh for the density of states, spin-polarised): 2.3 min on 16 vCPUs (AMD EPYC)."]}}